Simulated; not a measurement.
{"material": "Cu₂Sb on GaAs(001)", "family": "metallic compounds on III–V and II–VI semiconductors", "design": {"semiconductor": "GaAs", "face": "(001)", "contact": "Cu2Sb"}, "name": "Cu₂Sb on GaAs(001)", "semiconductor": "GaAs", "semiconductor_face": "(001)", "contact": "Cu2Sb", "contact_structure": "relaxed from COD 9008317", "contact_space_group": "P4/nmm", "spin": "none, so any magnetic order is left out", "terminating_element": null, "segregated_element": null, "method": "Periodic cells of alternating semiconductor and contact, each with two interfaces and its own orientation of the contact, which takes the strain. The learned potential PET-MAD chose each cell's endings and arrangement. Our DFT code then relaxed all but the semiconductor's middle in r²SCAN (PAW, 480 eV). A barrier joins r²SCAN's Fermi level to the bulk's HSE06 band edges through the electrostatic potential in that middle, with spin–orbit coupling in the valence edge. It and the interface energy are means of the cell's two interfaces. The interface energy is against the bulk semiconductor and the strained contact, whose strain energy is the learned potential's, at the chemical potentials given, which are in the middle of any range that is left free, and against the pure element for any added atoms. That with no reservoir has each cell at the potentials that favour it least, of those that the two crystals allow. A relaxation has settled once its forces are under 0.12 eV/Å and the next step promises under 0.03 eV, or once they are under 0.35 eV/Å and two steps have gained under 0.03 eV.", "check_against_measurements": {"summary": "This method failed its comparison with measurements on such contacts. Against 47 published barriers of cleanly laid contacts on III–V crystals, nearly all pure metals and two on an antimony-covered face, it was 0.30 eV off (root mean square), and 0.19 eV too low on average. The difference between two contacts on one crystal was 0.22 eV off, which is worse than the 0.17 eV of predicting none, though the difference between two semiconductors under one metal did beat that. These compounds, the ordered alloys and interface energies are unchecked. So these values are this method's, and aren't known to be a real contact's.", "properties": {}}, "notes": ["arsenic's chemical potential is against its layers as r²SCAN relaxed them, which lie much further apart than in grey arsenic", "every interface is clean and at 0 K; the search lets the outer 3 to 4 Å of each crystal mix, which for a reactive metal can take up most or all of the contact, as that may be only 11 Å thick", "the search is short and can miss the lowest arrangement, and the barriers have no image lowering or band bending", "the k-mesh is shifted to leave out the zone's centre, so states at a band's very edge aren't sampled; a negative barrier means that the Fermi level lies in the band, and its size is rough", "VASP supplied the band edges' small steps from the k-mesh to the true extrema, and the spin–orbit shift"], "electron_barrier_eV": 0.75, "hole_barrier_eV": 0.48, "hse06_band_gap_eV": 1.23, "interface_energy_J_per_m2": 0.73, "interface_energy_with_no_reservoir_J_per_m2": 0.84, "values_are": "means over the cells", "cells_without_a_result": 0, "barrier_standard_error_eV": 0.08, "barrier_standard_error_is": "from the difference between a cell's two interfaces", "chemical_potentials_against_the_elements_eV": {"Ga": -0.45, "As": -0.45, "Cu": 0.03, "Sb": 0.03}, "cells": [{"contact_face": "(001)", "contact_strains_percent": [0.2, 0.2], "area_angstrom2": 64.3, "formula": "As32Cu31Ga36Sb19", "electron_barrier_eV": 0.65, "hole_barrier_eV": 0.58, "interface_energy_J_per_m2": 0.64, "rough_electron_barriers_at_the_semiconductors_upper_and_lower_faces_from_the_field_in_its_middle_eV": [0.89, 0.41], "k_mesh": [4, 4, 1], "largest_force_eV_per_angstrom": 0.024, "relaxation_settled": true, "thickest_mixed_layer_angstrom": 0.0, "contact_atoms": 50, "contact_atoms_over_3.6_angstrom_from_the_semiconductors": 38, "structure_from_the_learned_potential": {"lattice_angstrom": [[8.019, 0.0, 0.0], [0.0, 8.019, 0.0], [-1.997, 2.021, 38.016]], "species": ["Cu", "Cu", "Cu", "Cu", "Cu", "Cu", "Cu", "Cu", "Cu", "Sb", "Sb", "Sb", "Sb", "Ga", "Ga", "Ga", "Ga", "As", "As", "As", "As", "Ga", "Ga", "Ga", "Ga", "As", "As", "As", "As", "Ga", "Ga", "Ga", "Ga", "As", "As", "As", "As", "Ga", "Ga", "Ga", "Ga", "As", "As", "As", "As", "Ga", "Ga", "Ga", "Ga", "As", "As", "As", "As", "Ga", "Ga", "Ga", "Ga", "As", "As", "As", "As", "Ga", "Ga", "Ga", "Ga", "As", "As", "As", "As", "Ga", "Ga", "Ga", "Ga", "As", "As", "As", "As", "Ga", "Ga", "Ga", "Ga", "Sb", "Sb", "Sb", "Cu", "Cu", "Sb", "Sb", "Sb", "Sb", "Cu", "Cu", "Cu", "Cu", "Cu", "Cu", "Cu", "Cu", "Cu", "Cu", "Cu", "Cu", "Cu", "Cu", "Cu", "Cu", "Sb", "Sb", "Sb", "Sb", "Sb", "Sb", "Sb", "Sb", "Cu", "Cu", "Cu", "Cu"], "cartesian_positions_angstrom": [[6.026, 1.949, -13.629], [6.016, 6.047, -13.627], [2.001, 2.007, -13.56], [2.008, 6.0, -13.558], [4.035, 8.01, -13.457], [7.999, 8.014, -13.457], [3.928, 4.003, -13.467], [0.08, 3.996, -13.465], [6.012, 3.998, -12.146], [4.031, 1.976, -11.739], [7.998, 1.975, -11.731], [7.995, 6.03, -11.737], [4.032, 6.03, -11.736], [2.003, 5.98, -9.972], [2.007, 2.017, -9.968], [6.013, 1.997, -9.921], [6.014, 6.014, -9.921], [2.008, 8.008, -8.569], [2.009, 4.0, -8.534], [6.018, 4.005, -8.508], [6.017, -0.005, -8.508], [0.019, -0.002, -7.097], [3.996, -0.002, -7.096], [0.008, 4.008, -7.08], [4.008, 4.008, -7.079], [4.007, 6.016, -5.682], [4.007, 1.999, -5.683], [8.023, 6.016, -5.683], [8.023, 1.999, -5.683], [6.015, 2.005, -4.253], [6.015, 6.015, -4.253], [2.005, 2.005, -4.253], [2.005, 6.015, -4.253], [6.015, 4.01, -2.835], [6.015, 0.0, -2.835], [2.005, 4.01, -2.835], [2.005, 0.0, -2.835], [0.0, 0.0, -1.418], [0.0, 4.01, -1.418], [4.01, 0.0, -1.418], [4.01, 4.01, -1.418], [0.0, 2.005, 0.0], [0.0, 6.015, 0.0], [4.01, 2.005, 0.0], [4.01, 6.015, 0.0], [2.005, 6.015, 1.418], [2.005, 2.005, 1.418], [6.015, 6.015, 1.418], [6.015, 2.005, 1.418], [2.005, 0.0, 2.835], [2.005, 4.01, 2.835], [6.015, 0.0, 2.835], [6.015, 4.01, 2.835], [4.01, 4.01, 4.253], [4.01, 0.0, 4.253], [8.019, 4.01, 4.253], [8.019, 0.0, 4.253], [4.019, 6.012, 5.678], [4.019, 2.006, 5.679], [8.009, 6.009, 5.662], [8.009, 2.01, 5.662], [1.992, 2.003, 7.07], [1.992, 6.022, 7.07], [6.026, 2.028, 7.118], [6.026, 5.996, 7.118], [1.992, 4.012, 8.474], [1.971, 0.002, 8.48], [6.051, 0.001, 8.502], [6.024, 4.011, 8.595], [4.006, 0.005, 9.823], [3.939, 4.015, 9.945], [0.009, 0.003, 9.981], [0.073, 4.012, 9.991], [3.924, 1.942, 11.289], [3.926, 6.085, 11.29], [0.074, 2.002, 11.442], [0.073, 6.02, 11.44], [5.958, 6.018, 12.629], [5.957, 2.009, 12.627], [2.063, 6.376, 12.972], [2.064, 1.644, 12.977], [5.468, 4.012, 14.252], [5.956, 0.004, 14.27], [2.582, 4.011, 14.26], [3.217, 8.017, 14.64], [0.766, -0.001, 14.625], [0.067, 1.982, 16.582], [0.066, 6.052, 16.58], [3.947, 1.936, 16.682], [3.948, 6.102, 16.68], [6.083, 4.014, 16.736], [1.999, 4.018, 16.764], [6.038, 0.01, 16.861], [1.994, 0.01, 16.904], [6.05, 6.016, 18.41], [6.051, 2.018, 18.419], [1.975, 5.989, 18.495], [1.974, 2.046, 18.502], [-0.008, 0.007, 18.486], [0.025, 4.011, 18.435], [4.03, 0.007, 18.541], [4.019, 4.013, 18.428], [-0.008, 6.014, 20.077], [-0.007, 2.015, 20.098], [4.027, 6.001, 20.05], [4.027, 2.029, 20.056], [6.031, 0.005, 20.275], [6.028, 4.02, 20.205], [1.998, 0.005, 20.271], [2.013, 4.021, 20.277], [0.006, 6.024, 22.707], [0.008, 2.016, 22.73], [4.022, 6.018, 22.685], [4.022, 2.012, 22.675], [6.042, 0.01, 22.91], [6.043, 4.012, 22.88], [1.999, 0.011, 22.903], [2.0, 4.012, 22.912]]}, "structure_relaxed_in_r2scan": {"lattice_angstrom": [[8.019, 0.0, 0.0], [0.0, 8.019, 0.0], [-1.997, 2.02, 38.004]], "species": ["Cu", "Cu", "Cu", "Cu", "Cu", "Cu", "Cu", "Cu", "Cu", "Sb", "Sb", "Sb", "Sb", "Ga", "Ga", "Ga", "Ga", "As", "As", "As", "As", "Ga", "Ga", "Ga", "Ga", "As", "As", "As", "As", "Ga", "Ga", "Ga", "Ga", "As", "As", "As", "As", "Ga", "Ga", "Ga", "Ga", "As", "As", "As", "As", "Ga", "Ga", "Ga", "Ga", "As", "As", "As", "As", "Ga", "Ga", "Ga", "Ga", "As", "As", "As", "As", "Ga", "Ga", "Ga", "Ga", "As", "As", "As", "As", "Ga", "Ga", "Ga", "Ga", "As", "As", "As", "As", "Ga", "Ga", "Ga", "Ga", "Sb", "Sb", "Sb", "Cu", "Cu", "Sb", "Sb", "Sb", "Sb", "Cu", "Cu", "Cu", "Cu", "Cu", "Cu", "Cu", "Cu", "Cu", "Cu", "Cu", "Cu", "Cu", "Cu", "Cu", "Cu", "Sb", "Sb", "Sb", "Sb", "Sb", "Sb", "Sb", "Sb", "Cu", "Cu", "Cu", "Cu"], "cartesian_positions_angstrom": [[6.033, 1.961, -13.619], [6.015, 6.039, -13.617], [1.994, 2.01, -13.556], [2.006, 5.999, -13.558], [4.048, 8.009, -13.434], [7.991, 8.014, -13.434], [3.922, 4.006, -13.431], [0.08, 4.0, -13.429], [6.003, 3.998, -12.097], [4.025, 1.962, -11.73], [8.004, 1.964, -11.722], [8.002, 6.042, -11.719], [4.027, 6.044, -11.72], [2.01, 5.98, -9.99], [2.015, 2.027, -9.99], [6.008, 1.988, -9.953], [6.011, 6.03, -9.949], [2.002, 8.014, -8.575], [2.002, 4.004, -8.536], [6.018, 4.008, -8.527], [6.018, 0.001, -8.512], [0.018, -0.001, -7.106], [3.993, -0.001, -7.111], [0.001, 4.007, -7.093], [4.009, 4.007, -7.098], [4.007, 6.016, -5.684], [4.006, 2.001, -5.683], [8.023, 6.016, -5.68], [8.023, 2.001, -5.68], [6.015, 2.005, -4.253], [6.015, 6.015, -4.253], [2.005, 2.005, -4.253], [2.005, 6.015, -4.253], [6.015, 4.01, -2.835], [6.015, 0.0, -2.835], [2.005, 4.01, -2.835], [2.005, 0.0, -2.835], [0.0, 0.0, -1.418], [0.0, 4.01, -1.418], [4.01, 0.0, -1.418], [4.01, 4.01, -1.418], [0.0, 2.005, 0.0], [0.0, 6.015, 0.0], [4.01, 2.005, 0.0], [4.01, 6.015, 0.0], [2.005, 6.015, 1.418], [2.005, 2.005, 1.418], [6.015, 6.015, 1.418], [6.015, 2.005, 1.418], [2.005, 0.0, 2.835], [2.005, 4.01, 2.835], [6.015, 0.0, 2.835], [6.015, 4.01, 2.835], [4.01, 4.01, 4.253], [4.01, 0.0, 4.253], [8.019, 4.01, 4.253], [8.019, 0.0, 4.253], [4.017, 6.013, 5.679], [4.018, 2.007, 5.679], [8.007, 6.008, 5.661], [8.008, 2.011, 5.661], [1.99, 2.002, 7.075], [1.99, 6.02, 7.074], [6.025, 2.028, 7.122], [6.024, 5.993, 7.122], [1.992, 4.011, 8.475], [1.963, 0.001, 8.48], [6.05, 0.001, 8.502], [6.023, 4.011, 8.595], [4.002, 0.002, 9.827], [3.939, 4.012, 9.955], [0.001, 0.001, 9.988], [0.07, 4.011, 9.994], [3.926, 1.939, 11.292], [3.929, 6.084, 11.293], [0.065, 2.001, 11.437], [0.067, 6.022, 11.438], [5.956, 6.015, 12.662], [5.954, 2.009, 12.66], [2.058, 6.343, 12.962], [2.056, 1.682, 12.962], [5.463, 4.011, 14.286], [5.947, 0.003, 14.311], [2.546, 4.012, 14.289], [3.207, 8.021, 14.603], [0.78, 0.005, 14.604], [0.09, 1.975, 16.565], [0.089, 6.056, 16.565], [3.936, 1.913, 16.677], [3.937, 6.114, 16.682], [6.095, 4.012, 16.776], [2.006, 4.015, 16.802], [6.045, 0.009, 16.914], [1.993, 0.006, 16.908], [6.069, 6.008, 18.4], [6.065, 2.02, 18.412], [1.966, 5.976, 18.501], [1.968, 2.055, 18.506], [-0.007, 0.008, 18.481], [0.014, 4.011, 18.44], [4.041, 0.006, 18.538], [4.052, 4.011, 18.425], [-0.004, 6.018, 20.081], [-0.002, 2.008, 20.102], [4.031, 6.003, 20.028], [4.025, 2.023, 20.041], [6.036, 0.001, 20.257], [6.03, 4.016, 20.198], [2.004, 0.004, 20.246], [2.03, 4.016, 20.266], [0.009, 6.023, 22.724], [0.016, 2.014, 22.749], [4.017, 6.02, 22.698], [4.021, 2.012, 22.681], [6.038, 0.011, 22.879], [6.038, 4.013, 22.849], [2.001, 0.009, 22.86], [2.001, 4.014, 22.887]]}}, {"contact_face": "(001)", "contact_strains_percent": [0.2, 0.2], "area_angstrom2": 80.4, "formula": "As44Cu45Ga45Sb27", "electron_barrier_eV": 0.91, "hole_barrier_eV": 0.31, "interface_energy_J_per_m2": 0.81, "rough_electron_barriers_at_the_semiconductors_upper_and_lower_faces_from_the_field_in_its_middle_eV": [0.97, 0.85], "k_mesh": [4, 4, 1], "largest_force_eV_per_angstrom": 0.058, "relaxation_settled": true, "thickest_mixed_layer_angstrom": 1.2, "contact_atoms": 72, "contact_atoms_over_3.6_angstrom_from_the_semiconductors": 58, "structure_from_the_learned_potential": {"lattice_angstrom": [[4.01, 8.019, 0.0], [-8.019, 4.01, 0.0], [1.966, 1.596, 41.451]], "species": ["Cu", "Cu", "Cu", "Cu", "Cu", "Sb", "Sb", "Sb", "Sb", "Sb", "Sb", "Cu", "Sb", "Sb", "Sb", "Ga", "Ga", "Ga", "Ga", "Ga", "As", "As", "As", "As", "As", "Ga", "Ga", "Ga", "Ga", "Ga", "As", "As", "As", "As", "As", "Ga", "Ga", "Ga", "Ga", "Ga", "As", "As", "As", "As", "As", "Ga", "Ga", "Ga", "Ga", "Ga", "As", "As", "As", "As", "As", "Ga", "Ga", "Ga", "Ga", "Ga", "As", "As", "As", "As", "As", "Ga", "Ga", "Ga", "Ga", "Ga", "As", "As", "As", "As", "As", "Ga", "Ga", "Ga", "Ga", "Ga", "As", "As", "As", "As", "As", "Ga", "Ga", "Ga", "Ga", "Ga", "As", "As", "As", "As", "As", "Ga", "Ga", "Ga", "Ga", "Ga", "As", "As", "As", "Sb", "Sb", "Cu", "Sb", "Cu", "As", "Cu", "Cu", "Sb", "Sb", "Sb", "Sb", "Sb", "Cu", "Cu", "Cu", "Cu", "Cu", "Cu", "Cu", "Cu", "Cu", "Cu", "Cu", "Cu", "Cu", "Cu", "Cu", "Cu", "Cu", "Cu", "Cu", "Cu", "Sb", "Sb", "Sb", "Sb", "Sb", "Sb", "Sb", "Sb", "Sb", "Sb", "Cu", "Cu", "Cu", "Cu", "Cu", "Cu", "Cu", "Cu", "Cu", "Cu", "Cu", "Cu", "Cu", "Cu", "Cu"], "cartesian_positions_angstrom": [[-4.014, 6.189, -17.277], [-1.503, 2.891, -16.819], [1.548, 5.558, -16.689], [-7.19, 3.774, -16.838], [-0.819, 8.584, -16.868], [-4.409, 3.437, -16.882], [-3.608, 8.968, -16.886], [2.021, 8.271, -16.688], [1.314, 2.591, -16.65], [-1.284, 5.796, -16.636], [-1.995, 3.831, -14.456], [1.974, 7.07, -14.429], [2.015, 4.49, -14.312], [-6.369, 3.489, -14.323], [-1.646, 8.678, -14.342], [-4.119, 3.996, -12.862], [-3.838, 8.087, -12.82], [-0.041, 4.041, -12.735], [0.533, 8.041, -12.737], [3.474, 7.902, -12.7], [-4.0, 6.026, -11.468], [-0.026, 1.964, -11.413], [-0.018, 6.048, -11.334], [-3.941, 2.027, -11.347], [-4.024, 9.987, -11.254], [-6.012, 5.998, -10.005], [-2.027, 6.028, -9.946], [-1.967, 10.017, -9.919], [-1.968, 2.049, -9.9], [1.966, 5.958, -9.873], [-5.991, 4.018, -8.534], [2.009, 8.02, -8.518], [-2.012, 8.014, -8.505], [-6.033, 7.961, -8.499], [-1.997, 4.039, -8.492], [-8.013, 4.007, -7.109], [0.007, 8.018, -7.095], [-4.017, 8.013, -7.09], [-4.008, 4.016, -7.087], [-0.002, 4.003, -7.071], [-4.011, 2.003, -5.673], [-4.008, 6.013, -5.663], [-4.009, 10.024, -5.679], [-0.003, 1.992, -5.667], [0.006, 6.016, -5.666], [2.005, 6.015, -4.253], [-2.005, 2.005, -4.253], [-2.005, 6.015, -4.253], [-2.005, 10.024, -4.253], [-6.015, 6.015, -4.253], [2.005, 8.019, -2.835], [-2.005, 4.01, -2.835], [-2.005, 8.019, -2.835], [-6.015, 4.01, -2.835], [2.005, 4.01, -2.835], [-4.01, 8.019, -1.418], [4.01, 8.019, -1.418], [0.0, 4.01, -1.418], [0.0, 8.019, -1.418], [-4.01, 4.01, -1.418], [-4.01, 10.024, 0.0], [0.0, 2.005, 0.0], [0.0, 6.015, 0.0], [-4.01, 2.005, 0.0], [-4.01, 6.015, 0.0], [-2.005, 6.015, 1.418], [-2.005, 10.024, 1.418], [-6.015, 6.015, 1.418], [2.005, 6.015, 1.418], [-2.005, 2.005, 1.418], [-2.005, 8.019, 2.835], [-6.015, 4.01, 2.835], [2.005, 4.01, 2.835], [2.005, 8.019, 2.835], [-2.005, 4.01, 2.835], [0.0, 4.01, 4.253], [0.0, 8.019, 4.253], [-4.01, 4.01, 4.253], [-4.01, 8.019, 4.253], [0.0, 0.0, 4.253], [0.012, 6.015, 5.668], [-4.009, 2.009, 5.681], [-4.012, 6.01, 5.672], [-4.015, 10.023, 5.67], [-0.016, 2.003, 5.664], [-6.034, 6.013, 7.076], [-1.991, 5.992, 7.077], [-2.016, 10.025, 7.09], [2.01, 6.04, 7.104], [-2.004, 2.021, 7.109], [-6.086, 4.009, 8.492], [-5.988, 8.024, 8.499], [-1.971, 7.992, 8.503], [-1.941, 4.022, 8.526], [1.958, 8.043, 8.555], [-4.031, 3.98, 9.801], [-3.962, 7.932, 9.884], [-0.053, 0.025, 9.973], [0.087, 4.094, 9.978], [-0.045, 8.009, 10.023], [-4.166, 5.93, 11.274], [-3.989, 2.07, 11.322], [0.192, 6.049, 11.51], [-4.167, 9.936, 11.561], [-0.017, 2.081, 11.68], [-5.884, 4.958, 12.585], [-2.074, 5.311, 12.682], [-2.214, 2.7, 12.688], [-1.895, 10.628, 12.711], [1.916, 5.758, 13.232], [-6.256, 7.207, 13.307], [-2.055, 7.752, 14.868], [3.506, 7.058, 15.014], [0.413, 4.597, 15.111], [-5.175, 5.433, 15.094], [-2.846, 2.064, 15.063], [-1.661, 10.504, 15.094], [-4.799, 8.252, 15.117], [0.026, 1.775, 15.224], [-2.436, 4.941, 15.255], [0.762, 7.337, 15.314], [-0.526, 8.977, 16.822], [-6.787, 4.174, 16.826], [-1.285, 3.311, 16.852], [-3.572, 6.677, 16.826], [2.028, 5.778, 16.923], [-0.94, 6.26, 16.86], [-3.247, 9.425, 16.793], [2.403, 8.592, 16.893], [-4.054, 3.684, 16.814], [-6.4, 7.03, 16.89], [-2.059, 7.844, 18.5], [-4.397, 11.022, 18.447], [-2.878, 2.126, 18.456], [-5.172, 5.4, 18.403], [0.318, 4.602, 18.42], [0.729, 7.388, 18.645], [-1.65, 10.6, 18.666], [0.007, 1.787, 18.643], [-2.446, 4.955, 18.65], [-4.79, 8.204, 18.68], [-2.035, 7.784, 21.14], [-4.499, 11.028, 21.082], [-2.779, 2.192, 21.069], [-5.3, 5.344, 21.041], [0.437, 4.564, 21.09], [0.836, 7.392, 21.286], [-1.702, 10.614, 21.329], [-0.021, 1.796, 21.251], [-2.375, 4.981, 21.309], [-4.892, 8.208, 21.302], [-0.336, 9.024, 22.813], [-6.928, 4.221, 22.926], [-1.193, 3.364, 22.91], [-3.757, 6.533, 22.802], [2.001, 5.813, 23.04], [-0.668, 6.138, 22.868], [-3.398, 9.467, 22.883], [2.413, 8.644, 22.93], [-4.04, 3.78, 22.842], [-6.424, 6.932, 22.916]]}, "structure_relaxed_in_r2scan": {"lattice_angstrom": [[4.01, 8.019, 0.0], [-8.019, 4.01, 0.0], [1.975, 1.597, 41.477]], "species": ["Cu", "Cu", "Cu", "Cu", "Cu", "Sb", "Sb", "Sb", "Sb", "Sb", "Sb", "Cu", "Sb", "Sb", "Sb", "Ga", "Ga", "Ga", "Ga", "Ga", "As", "As", "As", "As", "As", "Ga", "Ga", "Ga", "Ga", "Ga", "As", "As", "As", "As", "As", "Ga", "Ga", "Ga", "Ga", "Ga", "As", "As", "As", "As", "As", "Ga", "Ga", "Ga", "Ga", "Ga", "As", "As", "As", "As", "As", "Ga", "Ga", "Ga", "Ga", "Ga", "As", "As", "As", "As", "As", "Ga", "Ga", "Ga", "Ga", "Ga", "As", "As", "As", "As", "As", "Ga", "Ga", "Ga", "Ga", "Ga", "As", "As", "As", "As", "As", "Ga", "Ga", "Ga", "Ga", "Ga", "As", "As", "As", "As", "As", "Ga", "Ga", "Ga", "Ga", "Ga", "As", "As", "As", "Sb", "Sb", "Cu", "Sb", "Cu", "As", "Cu", "Cu", "Sb", "Sb", "Sb", "Sb", "Sb", "Cu", "Cu", "Cu", "Cu", "Cu", "Cu", "Cu", "Cu", "Cu", "Cu", "Cu", "Cu", "Cu", "Cu", "Cu", "Cu", "Cu", "Cu", "Cu", "Cu", "Sb", "Sb", "Sb", "Sb", "Sb", "Sb", "Sb", "Sb", "Sb", "Sb", "Cu", "Cu", "Cu", "Cu", "Cu", "Cu", "Cu", "Cu", "Cu", "Cu", "Cu", "Cu", "Cu", "Cu", "Cu"], "cartesian_positions_angstrom": [[-4.02, 6.186, -17.277], [-1.487, 2.896, -16.85], [1.53, 5.556, -16.704], [-7.204, 3.754, -16.864], [-0.81, 8.611, -16.892], [-4.428, 3.428, -16.916], [-3.615, 8.971, -16.93], [2.021, 8.275, -16.67], [1.334, 2.615, -16.62], [-1.322, 5.773, -16.627], [-2.004, 3.81, -14.455], [1.977, 7.097, -14.398], [2.03, 4.504, -14.308], [-6.4, 3.474, -14.322], [-1.616, 8.652, -14.343], [-4.138, 3.994, -12.856], [-3.82, 8.083, -12.824], [-0.031, 4.039, -12.732], [0.5, 8.058, -12.71], [3.496, 7.908, -12.678], [-4.003, 6.027, -11.457], [-0.029, 1.97, -11.39], [-0.011, 6.044, -11.317], [-3.934, 2.041, -11.316], [-4.027, 9.978, -11.238], [-6.01, 6.002, -9.993], [-2.029, 6.027, -9.944], [-1.97, 10.019, -9.912], [-1.964, 2.066, -9.878], [1.968, 5.952, -9.862], [-5.992, 4.022, -8.527], [2.009, 8.023, -8.514], [-2.009, 8.013, -8.503], [-6.032, 7.96, -8.487], [-1.995, 4.052, -8.477], [-8.012, 4.009, -7.107], [0.007, 8.016, -7.093], [-4.014, 8.015, -7.087], [-4.009, 4.018, -7.083], [0.0, 4.006, -7.06], [-4.012, 2.005, -5.675], [-4.009, 6.017, -5.664], [-4.01, 10.026, -5.678], [-0.003, 1.993, -5.667], [0.006, 6.019, -5.665], [2.005, 6.015, -4.253], [-2.005, 2.005, -4.253], [-2.005, 6.015, -4.253], [-2.005, 10.024, -4.253], [-6.015, 6.015, -4.253], [2.005, 8.019, -2.835], [-2.005, 4.01, -2.835], [-2.005, 8.019, -2.835], [-6.015, 4.01, -2.835], [2.005, 4.01, -2.835], [-4.01, 8.019, -1.418], [4.01, 8.019, -1.418], [0.0, 4.01, -1.418], [0.0, 8.019, -1.418], [-4.01, 4.01, -1.418], [-4.01, 10.024, 0.0], [0.0, 2.005, 0.0], [0.0, 6.015, 0.0], [-4.01, 2.005, 0.0], [-4.01, 6.015, 0.0], [-2.005, 6.015, 1.418], [-2.005, 10.024, 1.418], [-6.015, 6.015, 1.418], [2.005, 6.015, 1.418], [-2.005, 2.005, 1.418], [-2.005, 8.019, 2.835], [-6.015, 4.01, 2.835], [2.005, 4.01, 2.835], [2.005, 8.019, 2.835], [-2.005, 4.01, 2.835], [0.0, 4.01, 4.253], [0.0, 8.019, 4.253], [-4.01, 4.01, 4.253], [-4.01, 8.019, 4.253], [0.0, 0.0, 4.253], [0.016, 6.014, 5.664], [-4.01, 2.012, 5.679], [-4.014, 6.011, 5.673], [-4.016, 10.026, 5.667], [-0.011, 2.002, 5.66], [-6.037, 6.008, 7.079], [-1.99, 5.992, 7.066], [-2.019, 10.029, 7.086], [2.012, 6.038, 7.104], [-1.998, 2.016, 7.101], [-6.09, 4.009, 8.501], [-5.979, 8.023, 8.489], [-1.97, 7.994, 8.474], [-1.933, 4.021, 8.508], [1.955, 8.044, 8.545], [-4.018, 3.963, 9.794], [-3.948, 7.918, 9.866], [-0.067, 0.022, 9.988], [0.093, 4.095, 9.971], [-0.056, 8.027, 9.999], [-4.151, 5.92, 11.25], [-3.992, 2.061, 11.318], [0.2, 6.074, 11.48], [-4.137, 9.91, 11.546], [-0.014, 2.095, 11.674], [-5.88, 5.0, 12.578], [-2.054, 5.32, 12.66], [-2.213, 2.669, 12.691], [-1.891, 10.666, 12.703], [1.921, 5.772, 13.169], [-6.267, 7.236, 13.318], [-2.065, 7.686, 14.822], [3.484, 7.039, 15.01], [0.452, 4.645, 15.102], [-5.197, 5.449, 15.085], [-2.868, 2.069, 15.057], [-1.683, 10.477, 15.096], [-4.786, 8.233, 15.154], [0.019, 1.791, 15.217], [-2.448, 4.919, 15.24], [0.747, 7.353, 15.31], [-0.518, 8.968, 16.84], [-6.8, 4.161, 16.815], [-1.285, 3.316, 16.839], [-3.573, 6.65, 16.841], [2.04, 5.778, 16.943], [-0.939, 6.256, 16.861], [-3.26, 9.422, 16.813], [2.397, 8.594, 16.896], [-4.079, 3.683, 16.799], [-6.397, 7.034, 16.895], [-2.063, 7.833, 18.505], [-4.401, 11.037, 18.446], [-2.884, 2.128, 18.441], [-5.178, 5.383, 18.392], [0.306, 4.601, 18.407], [0.73, 7.372, 18.673], [-1.652, 10.594, 18.674], [0.002, 1.799, 18.654], [-2.452, 4.936, 18.665], [-4.792, 8.195, 18.703], [-2.025, 7.772, 21.133], [-4.498, 11.005, 21.072], [-2.768, 2.198, 21.052], [-5.306, 5.349, 21.035], [0.434, 4.58, 21.076], [0.845, 7.382, 21.308], [-1.724, 10.617, 21.369], [-0.019, 1.792, 21.256], [-2.343, 4.978, 21.333], [-4.904, 8.203, 21.316], [-0.332, 9.016, 22.81], [-6.939, 4.237, 22.935], [-1.17, 3.348, 22.913], [-3.747, 6.541, 22.803], [2.01, 5.814, 23.053], [-0.66, 6.132, 22.883], [-3.408, 9.456, 22.889], [2.42, 8.643, 22.942], [-4.032, 3.775, 22.837], [-6.438, 6.941, 22.922]]}}, {"contact_face": "(100)", "contact_strains_percent": [0.2, -0.5], "area_angstrom2": 96.5, "formula": "As53Cu48Ga54Sb28", "electron_barrier_eV": 0.69, "hole_barrier_eV": 0.54, "interface_energy_J_per_m2": 0.75, "k_mesh": [4, 2, 1], "largest_force_eV_per_angstrom": 0.062, "relaxation_settled": true, "thickest_mixed_layer_angstrom": 0.0, "contact_atoms": 76, "contact_atoms_over_3.6_angstrom_from_the_semiconductors": 60, "structure_from_the_learned_potential": {"lattice_angstrom": [[8.019, 0.0, 0.0], [0.0, 12.029, 0.0], [1.957, 1.625, 39.469]], "species": ["Sb", "Cu", "Sb", "Cu", "Cu", "Cu", "Cu", "Cu", "Cu", "Sb", "Cu", "Sb", "Sb", "Cu", "Cu", "Cu", "Cu", "Sb", "Sb", "Sb", "As", "As", "As", "As", "As", "Ga", "Ga", "Ga", "Ga", "Ga", "Ga", "As", "As", "As", "As", "As", "As", "Ga", "Ga", "Ga", "Ga", "Ga", "Ga", "As", "As", "As", "As", "As", "As", "Ga", "Ga", "Ga", "Ga", "Ga", "Ga", "As", "As", "As", "As", "As", "As", "Ga", "Ga", "Ga", "Ga", "Ga", "Ga", "As", "As", "As", "As", "As", "As", "Ga", "Ga", "Ga", "Ga", "Ga", "Ga", "As", "As", "As", "As", "As", "As", "Ga", "Ga", "Ga", "Ga", "Ga", "Ga", "As", "As", "As", "As", "As", "As", "Ga", "Ga", "Ga", "Ga", "Ga", "Ga", "As", "As", "As", "As", "As", "As", "Ga", "Ga", "Ga", "Ga", "Ga", "Ga", "As", "As", "As", "As", "As", "As", "Ga", "Ga", "Ga", "Ga", "Ga", "Ga", "Sb", "Sb", "Sb", "Sb", "Cu", "Cu", "Cu", "Cu", "Cu", "Sb", "Cu", "Cu", "Sb", "Cu", "Cu", "Cu", "Cu", "Cu", "Sb", "Sb", "Sb", "Sb", "Sb", "Sb", "Cu", "Cu", "Cu", "Cu", "Cu", "Cu", "Cu", "Cu", "Sb", "Sb", "Sb", "Sb", "Cu", "Cu", "Cu", "Cu", "Cu", "Cu", "Cu", "Cu", "Sb", "Sb", "Sb", "Sb", "Cu", "Cu", "Cu", "Cu", "Cu", "Cu", "Cu", "Cu"], "cartesian_positions_angstrom": [[1.939, 10.302, -15.105], [5.986, 6.984, -15.123], [6.043, 10.218, -14.969], [4.01, 8.588, -15.137], [1.969, 7.001, -15.094], [5.945, 0.818, -14.913], [2.068, 0.866, -14.914], [7.987, 8.514, -15.141], [4.018, 2.603, -14.911], [2.001, 4.418, -14.696], [8.007, 2.46, -14.76], [6.024, 4.428, -14.676], [3.997, 0.396, -13.072], [2.058, 2.397, -12.979], [5.956, 2.382, -12.981], [4.008, 4.03, -12.844], [8.021, 3.893, -12.805], [3.493, 7.998, -12.75], [0.496, 7.892, -12.733], [8.019, 1.417, -11.684], [0.045, 10.312, -11.561], [4.008, 5.834, -11.341], [0.045, 5.707, -11.332], [3.96, 10.17, -11.306], [4.004, 2.285, -11.187], [6.045, 6.053, -9.966], [6.115, 10.008, -10.035], [2.017, 5.955, -9.892], [6.09, 2.006, -9.878], [1.898, 10.094, -9.94], [1.922, 2.0, -9.865], [1.992, 8.032, -8.571], [6.033, 8.042, -8.559], [6.043, 4.037, -8.522], [6.008, 11.988, -8.536], [1.986, 3.99, -8.454], [2.003, 0.003, -8.461], [4.002, 8.02, -7.141], [0.01, 8.024, -7.112], [4.028, 3.99, -7.088], [7.998, -0.005, -7.081], [4.024, -0.027, -7.077], [8.006, 4.024, -7.044], [4.02, 1.99, -5.676], [4.015, 6.015, -5.702], [4.013, 9.997, -5.676], [8.01, 2.002, -5.668], [8.019, 6.037, -5.664], [8.018, 10.018, -5.675], [6.015, 10.024, -4.253], [6.015, 2.005, -4.253], [6.015, 6.015, -4.253], [2.005, 10.024, -4.253], [2.005, 2.005, -4.253], [2.005, 6.015, -4.253], [6.015, 0.0, -2.835], [6.015, 4.01, -2.835], [6.015, 8.019, -2.835], [2.005, 12.029, -2.835], [2.005, 4.01, -2.835], [2.005, 8.019, -2.835], [0.0, 8.019, -1.418], [0.0, 0.0, -1.418], [0.0, 4.01, -1.418], [4.01, 8.019, -1.418], [4.01, 0.0, -1.418], [4.01, 4.01, -1.418], [0.0, 10.024, 0.0], [0.0, 2.005, 0.0], [0.0, 6.015, 0.0], [4.01, 10.024, 0.0], [4.01, 2.005, 0.0], [4.01, 6.015, 0.0], [2.005, 6.015, 1.418], [2.005, 10.024, 1.418], [2.005, 2.005, 1.418], [6.015, 6.015, 1.418], [6.015, 10.024, 1.418], [6.015, 2.005, 1.418], [2.005, 8.019, 2.835], [2.005, 12.029, 2.835], [2.005, 4.01, 2.835], [6.015, 8.019, 2.835], [6.015, 12.029, 2.835], [6.015, 4.01, 2.835], [4.01, 4.01, 4.253], [4.01, 8.019, 4.253], [4.01, 0.0, 4.253], [8.019, 4.01, 4.253], [8.019, 8.019, 4.253], [8.019, 0.0, 4.253], [4.008, 5.998, 5.695], [4.01, 10.011, 5.649], [4.009, 2.027, 5.66], [8.017, 6.0, 5.71], [8.018, 10.008, 5.675], [8.018, 2.028, 5.675], [5.999, 10.003, 7.077], [2.019, 10.008, 7.074], [6.004, 2.042, 7.081], [2.012, 2.043, 7.082], [6.004, 5.996, 7.133], [2.011, 5.992, 7.131], [5.994, 0.01, 8.422], [2.024, 0.015, 8.425], [2.026, 8.008, 8.531], [5.987, 8.006, 8.544], [6.002, 4.003, 8.596], [2.012, 4.001, 8.601], [-0.003, 0.035, 9.765], [4.011, 0.056, 9.851], [0.004, 8.016, 9.901], [3.998, 7.985, 10.008], [8.013, 3.973, 10.017], [4.012, 3.987, 10.067], [-0.001, 10.092, 11.182], [3.993, 10.1, 11.262], [8.016, 1.881, 11.334], [0.012, 6.058, 11.391], [4.017, 1.931, 11.44], [3.993, 6.003, 11.551], [6.032, 10.442, 12.563], [1.967, 10.449, 12.6], [1.986, 1.387, 12.736], [6.036, 1.398, 12.778], [6.079, 6.122, 12.876], [1.925, 6.0, 12.942], [6.634, 3.781, 14.236], [1.557, 3.64, 14.341], [2.002, 8.373, 14.43], [5.976, 8.406, 14.428], [6.099, 11.766, 14.524], [1.887, 11.822, 14.548], [0.0, 10.123, 14.569], [5.91, 1.816, 15.808], [3.987, 8.565, 16.149], [3.966, 11.974, 16.131], [7.973, 8.426, 16.32], [0.062, 2.738, 16.607], [8.003, 0.078, 16.396], [1.947, 10.148, 16.483], [5.878, 4.17, 16.688], [5.994, 10.169, 16.509], [2.003, 4.255, 16.767], [3.795, 2.512, 16.79], [3.965, 5.938, 16.703], [7.936, 5.889, 16.761], [5.954, 8.422, 18.452], [5.94, 2.392, 18.66], [1.946, 8.443, 18.432], [1.906, 2.386, 18.698], [5.925, 5.81, 18.607], [5.945, 11.835, 18.418], [1.96, 5.84, 18.664], [1.961, 11.832, 18.41], [7.94, 4.171, 18.708], [7.952, 10.238, 18.372], [3.931, 4.177, 18.678], [3.956, 10.245, 18.285], [7.964, 6.007, 20.619], [7.942, 11.996, 20.485], [3.934, 5.996, 20.626], [3.938, 11.993, 20.422], [7.954, 8.638, 20.425], [7.962, 2.606, 20.698], [3.944, 8.635, 20.389], [3.94, 2.607, 20.679], [5.951, 4.252, 20.635], [5.942, 10.241, 20.448], [1.938, 4.217, 20.716], [1.933, 10.239, 20.425], [5.932, 8.407, 22.429], [5.958, 2.441, 22.565], [1.938, 8.387, 22.382], [1.948, 2.395, 22.748], [5.955, 5.848, 22.654], [5.959, 11.86, 22.502], [1.949, 5.81, 22.762], [1.913, 11.823, 22.468], [7.965, 4.272, 22.715], [7.939, 10.207, 22.435], [3.947, 4.268, 22.7], [3.941, 10.206, 22.397]]}, "structure_relaxed_in_r2scan": {"lattice_angstrom": [[8.019, 0.0, 0.0], [0.0, 12.029, 0.0], [1.945, 1.705, 39.467]], "species": ["Sb", "Cu", "Sb", "Cu", "Cu", "Cu", "Cu", "Cu", "Cu", "Sb", "Cu", "Sb", "Sb", "Cu", "Cu", "Cu", "Cu", "Sb", "Sb", "Sb", "As", "As", "As", "As", "As", "Ga", "Ga", "Ga", "Ga", "Ga", "Ga", "As", "As", "As", "As", "As", "As", "Ga", "Ga", "Ga", "Ga", "Ga", "Ga", "As", "As", "As", "As", "As", "As", "Ga", "Ga", "Ga", "Ga", "Ga", "Ga", "As", "As", "As", "As", "As", "As", "Ga", "Ga", "Ga", "Ga", "Ga", "Ga", "As", "As", "As", "As", "As", "As", "Ga", "Ga", "Ga", "Ga", "Ga", "Ga", "As", "As", "As", "As", "As", "As", "Ga", "Ga", "Ga", "Ga", "Ga", "Ga", "As", "As", "As", "As", "As", "As", "Ga", "Ga", "Ga", "Ga", "Ga", "Ga", "As", "As", "As", "As", "As", "As", "Ga", "Ga", "Ga", "Ga", "Ga", "Ga", "As", "As", "As", "As", "As", "As", "Ga", "Ga", "Ga", "Ga", "Ga", "Ga", "Sb", "Sb", "Sb", "Sb", "Cu", "Cu", "Cu", "Cu", "Cu", "Sb", "Cu", "Cu", "Sb", "Cu", "Cu", "Cu", "Cu", "Cu", "Sb", "Sb", "Sb", "Sb", "Sb", "Sb", "Cu", "Cu", "Cu", "Cu", "Cu", "Cu", "Cu", "Cu", "Sb", "Sb", "Sb", "Sb", "Cu", "Cu", "Cu", "Cu", "Cu", "Cu", "Cu", "Cu", "Sb", "Sb", "Sb", "Sb", "Cu", "Cu", "Cu", "Cu", "Cu", "Cu", "Cu", "Cu"], "cartesian_positions_angstrom": [[1.949, 10.267, -15.16], [6.0, 6.998, -15.099], [6.05, 10.155, -15.002], [4.006, 8.546, -15.161], [1.987, 6.975, -15.064], [5.926, 0.744, -14.876], [2.089, 0.818, -14.886], [8.015, 8.484, -15.172], [4.028, 2.58, -14.937], [2.017, 4.394, -14.769], [7.998, 2.451, -14.777], [6.004, 4.433, -14.728], [3.986, 0.405, -13.018], [2.039, 2.42, -13.028], [5.968, 2.396, -13.04], [4.008, 4.023, -12.857], [8.009, 3.9, -12.85], [3.481, 8.01, -12.765], [0.486, 7.896, -12.744], [8.014, 1.431, -11.692], [0.04, 10.335, -11.572], [4.008, 5.838, -11.362], [0.049, 5.682, -11.36], [3.965, 10.173, -11.284], [3.995, 2.287, -11.184], [6.055, 6.044, -9.983], [6.142, 10.032, -10.022], [2.014, 5.955, -9.91], [6.101, 2.03, -9.884], [1.875, 10.113, -9.938], [1.903, 2.024, -9.867], [1.992, 8.038, -8.577], [6.034, 8.045, -8.564], [6.037, 4.052, -8.506], [6.006, 12.008, -8.52], [1.989, 4.007, -8.441], [1.996, 0.017, -8.45], [4.004, 8.03, -7.148], [0.01, 8.029, -7.12], [4.029, 3.996, -7.08], [7.996, 0.0, -7.076], [4.02, -0.013, -7.077], [8.006, 4.032, -7.046], [4.019, 1.995, -5.665], [4.012, 6.028, -5.69], [4.011, 10.005, -5.674], [8.009, 2.007, -5.661], [8.018, 6.044, -5.662], [8.018, 10.019, -5.669], [6.015, 10.024, -4.253], [6.015, 2.005, -4.253], [6.015, 6.015, -4.253], [2.005, 10.024, -4.253], [2.005, 2.005, -4.253], [2.005, 6.015, -4.253], [6.015, 0.0, -2.835], [6.015, 4.01, -2.835], [6.015, 8.019, -2.835], [2.005, 12.029, -2.835], [2.005, 4.01, -2.835], [2.005, 8.019, -2.835], [0.0, 8.019, -1.418], [0.0, 0.0, -1.418], [0.0, 4.01, -1.418], [4.01, 8.019, -1.418], [4.01, 0.0, -1.418], [4.01, 4.01, -1.418], [0.0, 10.024, 0.0], [0.0, 2.005, 0.0], [0.0, 6.015, 0.0], [4.01, 10.024, 0.0], [4.01, 2.005, 0.0], [4.01, 6.015, 0.0], [2.005, 6.015, 1.418], [2.005, 10.024, 1.418], [2.005, 2.005, 1.418], [6.015, 6.015, 1.418], [6.015, 10.024, 1.418], [6.015, 2.005, 1.418], [2.005, 8.019, 2.835], [2.005, 12.029, 2.835], [2.005, 4.01, 2.835], [6.015, 8.019, 2.835], [6.015, 12.029, 2.835], [6.015, 4.01, 2.835], [4.01, 4.01, 4.253], [4.01, 8.019, 4.253], [4.01, 0.0, 4.253], [8.019, 4.01, 4.253], [8.019, 8.019, 4.253], [8.019, 0.0, 4.253], [4.01, 6.003, 5.681], [4.011, 10.015, 5.651], [4.008, 2.022, 5.658], [8.019, 6.007, 5.694], [8.02, 10.014, 5.675], [8.019, 2.021, 5.671], [5.999, 9.999, 7.076], [2.022, 10.006, 7.073], [6.005, 2.039, 7.077], [2.013, 2.039, 7.079], [6.005, 5.991, 7.12], [2.014, 5.984, 7.117], [5.99, 0.009, 8.42], [2.03, 0.012, 8.426], [2.038, 8.002, 8.51], [5.986, 8.002, 8.527], [5.998, 3.999, 8.58], [2.016, 3.996, 8.586], [-0.003, 0.017, 9.759], [4.014, 0.044, 9.857], [0.012, 8.008, 9.874], [4.002, 7.991, 10.006], [8.013, 3.964, 10.01], [4.01, 3.979, 10.064], [0.007, 10.07, 11.173], [4.007, 10.095, 11.293], [8.007, 1.867, 11.333], [0.012, 6.057, 11.362], [4.016, 1.918, 11.447], [3.994, 6.009, 11.526], [6.066, 10.362, 12.607], [1.959, 10.397, 12.628], [1.97, 1.404, 12.759], [6.041, 1.401, 12.811], [6.086, 6.125, 12.868], [1.921, 6.003, 12.928], [6.634, 3.8, 14.234], [1.544, 3.657, 14.336], [1.993, 8.363, 14.473], [5.968, 8.357, 14.486], [6.096, 11.751, 14.518], [1.873, 11.812, 14.552], [-0.024, 10.112, 14.627], [5.901, 1.814, 15.765], [3.977, 8.521, 16.206], [3.971, 11.996, 16.119], [7.972, 8.388, 16.349], [0.019, 2.718, 16.684], [7.988, 0.068, 16.389], [1.946, 10.157, 16.503], [5.896, 4.156, 16.679], [5.992, 10.18, 16.535], [1.994, 4.202, 16.769], [3.836, 2.52, 16.842], [3.954, 5.885, 16.636], [7.952, 5.868, 16.755], [5.958, 8.4, 18.484], [5.964, 2.394, 18.662], [1.955, 8.42, 18.445], [1.923, 2.385, 18.711], [5.91, 5.778, 18.566], [5.962, 11.83, 18.473], [1.985, 5.809, 18.643], [1.965, 11.834, 18.419], [7.959, 4.188, 18.734], [7.964, 10.235, 18.346], [3.938, 4.178, 18.692], [3.97, 10.248, 18.242], [7.977, 6.022, 20.619], [7.955, 12.011, 20.47], [3.947, 6.005, 20.609], [3.94, 12.007, 20.399], [7.96, 8.66, 20.419], [7.97, 2.633, 20.712], [3.941, 8.659, 20.389], [3.948, 2.629, 20.691], [5.969, 4.241, 20.629], [5.942, 10.233, 20.451], [1.946, 4.212, 20.757], [1.938, 10.241, 20.4], [5.932, 8.414, 22.461], [5.956, 2.436, 22.594], [1.936, 8.398, 22.392], [1.945, 2.4, 22.803], [5.962, 5.85, 22.605], [5.964, 11.871, 22.456], [1.947, 5.824, 22.741], [1.911, 11.838, 22.408], [7.97, 4.28, 22.735], [7.936, 10.21, 22.41], [3.948, 4.27, 22.7], [3.945, 10.209, 22.379]]}}], "notes_on_the_results": {"notes": ["the search could add or remove atoms at the chemical potentials given, as if from a reservoir, and the interface energy includes what that gained; had the two crystals been their only source, with pure elements left over, the same cells would give 0.84 J/m², or less if those elements reacted in turn", "the calculated gap is 0.2 to 0.4 eV narrower than the measured one"]}, "run_times": ["structure search with the learned potential PET-MAD, 3 runs (118 to 183 atoms): 624 to 1,207 s each on 16 vCPUs (AMD EPYC).", "r²SCAN relaxation in our DFT code, 2 runs (118 to 161 atoms): 230 to 392 s each on 16 vCPUs (AMD EPYC).", "r²SCAN single point in our DFT code (118 atoms): 833 s on 16 vCPUs (AMD EPYC).", "r²SCAN single point in our DFT code, 2 runs (161 to 183 atoms): 142 to 298 s each on 60 vCPUs (AMD EPYC).", "r²SCAN relaxation in our DFT code (183 atoms): 566 s on 60 vCPUs (AMD EPYC)."]}